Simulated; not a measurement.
{"formula": "Na3NpV2Se6", "space_group": "C2/m", "property": "Bader charges", "method": {"name": "r²SCAN, with Bader's analysis of the density", "program": "our DFT code", "known_error": "In our tests on over 100 crystals, our DFT code's and VASP's mean charges of an element differed by 0.01 e in the median, and by about 0.3 e at most, in perchlorates, where our DFT code's match a calculation with all the electrons."}, "notes": ["A Bader charge is not an oxidation state: in a salt it's usually smaller, and in an alloy it also counts how the atoms share the space.", "Our own script averages the atoms' charges, and gives any maximum of the density on a bond between two like atoms of a non-metal or metalloid to those atoms.", "Electrons between the atoms, as in an electride, count as an atom's unless the density has a maximum there.", "The values leave out spin–orbit coupling.", "The remaining notes are on the crystal's structure and ground state.", "A partly filled 5f shell has several states in r²SCAN, and a calculation can end in one that is up to 0.1 eV per atom above the lowest, with another gap and another ranking of the magnetic orders.", "The ground state's moments on neptunium are the spins alone, without the orbital moments that spin–orbit coupling brings. The real moments on neptunium, and their order, may be quite different, or they may vanish.", "Without a U, r²SCAN can turn an insulating sulfide or selenide with moments into a metal, as r²SCAN did GaV₄S₈ in our tests, though most such metals had no gap in HSE06 either.", "r²SCAN can give a metal moments that are too large, or that the real one lacks, and can choose the wrong order."], "caution": "The crystal's structure or ground state is in some doubt; see the notes after the results.", "values": {"mean_charges_e": {"Na": 0.86, "Np": 1.86, "V": 1.37, "Se": -1.19}, "mean_basin_volumes_Å3": {"Na": 9.5, "Np": 20.1, "V": 11.6, "Se": 33.6}}, "structure": {"cell": {"a": 6.774, "b": 11.74, "c": 7.241, "beta": 108.33}, "sites": [["Na", "2a", 0, 0, 0], ["Na", "4g", 0, 0.3378, 0], ["Np", "2d", 0, 0.5, 0.5], ["V", "4h", 0, 0.1675, 0.5], ["Se", "4i", 0.2178, 0, 0.7152], ["Se", "8j", 0.2505, 0.1769, 0.2838]], "relaxed_in": "r²SCAN", "starting_structure": "a calculated one from the Alexandria database"}, "ground_state": {"method": "r²SCAN", "program": "our DFT code", "energy_above_hull_meV_per_atom": 0, "magnetic_order": "ferromagnetic", "kind_of_order_is_decided_in_this_method": false}, "notes_on_the_results": {"notes": ["The remaining notes are on the crystal's structure and ground state.", "The magnetic order is undecided, since the lowest states are too close to rank with confidence.", "The ground state's Fermi level lies about 0.1 eV below a gap of about 0.6 eV, with 1 hole between them for every 12 atoms. r²SCAN puts the filled 5f levels of neptunium too high and the empty ones too low, which can close a gap, and then makes its magnetic order unreliable."]}, "run_times": {"this_property": ["Our DFT code, r²SCAN single point with Bader charges (12 atoms, 360 k-points, spin-polarised): 2.1 min on 16 vCPUs (Intel Xeon)."]}}